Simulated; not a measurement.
{"formula": "Ni2IrZnB", "space_group": "P4/mmm", "property": "orbital make-up of the electronic states", "method": {"name": "r²SCAN, with Löwdin's projections of the states", "program": "our DFT code", "known_error": "In our tests on 61 crystals, our DFT code and VASP agreed within 0.05 eV on a centre and 1 point on a share nine times in ten, but another choice of orbitals often changes a share by 10 to 60% of itself, and typically moves a centre by 0.1 eV, or by 0.3 for an early metal's d and 0.7 for a metal's p."}, "notes": ["Our DFT code projects the states on free atoms' orbitals, made orthogonal by Löwdin's method, and our own script averages over energy, so counts and shares are approximate.", "A shell's centre is the mean energy of the middle 80% of its filled states, over all its element's atoms, and its marks are the means around their 10% and 90% points. Its count includes its share of the bonds, so a formally empty shell has one too.", "In our tests against measurement (in arXiv:1505.05245 and arXiv:2007.11150), r²SCAN put the d states of Zn and Cd 1.6 to 3.2 eV too high.", "Energies are from the Fermi level, and states are counted down to −12 eV, or −17 for Zn 3d and B 2p. A shell may have gaps between its marks, so its centre is a mean and needn't be a level. Weight in a distant band can pull a mark far out, and the centre too.", "Densities of states are of both spins, and are converged to about 5%, except beside narrow peaks and in dips. Those at the Fermi level are averaged over about 0.1 eV, so beside a steep edge they take in its tail.", "The rest of the states lies in shells that aren't named, such as most elements' outer s, or in no orbital, as between the atoms. Most metals' empty p shells aren't projected on, so their neighbours' counts and shares take in part of that weight.", "These states are calculated without spin–orbit coupling, which would split Ir 5d."], "structure": {"cell": {"a": 3.814, "c": 4.004}, "sites": [["Ni", "2e", 0, 0.5, 0.5], ["Ir", "1a", 0, 0, 0], ["Zn", "1c", 0.5, 0.5, 0], ["B", "1b", 0, 0, 0.5]], "relaxed_in": "r²SCAN", "starting_structure": "a calculated one from the Alexandria database"}, "values": {"filled_shells": {"Ni 3d": {"electrons_per_atom": 8.9, "centre_eV": -1.86, "lower_mark_eV": -4.2, "upper_mark_eV": -0.6}, "Ir 5d": {"electrons_per_atom": 8.2, "centre_eV": -3.25, "lower_mark_eV": -6.5, "upper_mark_eV": -0.8}, "Zn 3d": {"electrons_per_atom": 10.0, "centre_eV": -6.96, "lower_mark_eV": -7.2, "upper_mark_eV": -6.3}, "B 2p": {"electrons_per_atom": 2.8, "centre_eV": -5.14, "lower_mark_eV": -7.5, "upper_mark_eV": -2.1}}, "states_at_the_fermi_level_per_eV_per_atom": 0.13, "mean_states_per_eV_per_atom_in_ranges_from_the_fermi_level": {"−1.5 to 0 eV": 1.28, "−0.3 to 0 eV": 0.44, "0 to 0.3 eV": 0.13, "0 to 1.5 eV": 0.32}, "shares_at_the_fermi_level_percent": {"Ni 3d": 62, "Ir 5d": 26, "B 2p": 3, "the rest": 9}, "states_at_the_fermi_level_per_eV_per_atom_of_its_element": {"Ni 3d": 0.2, "Ir 5d": 0.17, "Zn 3d": 0.001, "B 2p": 0.019}}, "ground_state": {"method": "r²SCAN", "program": "our DFT code", "energy_above_hull_meV_per_atom": 111, "magnetic_order": "none"}, "notes_on_the_results": {"notes": ["Within 1.5 eV of the Fermi level the density of states, per eV and atom and averaged over about 0.1 eV, is highest (2.25) at −0.85 eV. It stays above half of that from −2.08 to −0.58 eV, which reaches beyond those 1.5 eV. Within 1.5 eV of the Fermi level it is lowest (0.10) at +0.05 eV."]}, "run_times": {"this_property": ["Our DFT code, r²SCAN single point with density of states (5 atoms, 9×9×9 k-mesh, 4,624-point k-mesh for the density of states): 27 s on 4 vCPUs (Intel Xeon)."]}}